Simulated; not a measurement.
{"formula": "Ca3RhO6", "space_group": "R-3", "property": "magnetocrystalline anisotropy and orbital moments", "method": {"name": "r²SCAN with spin–orbit coupling, in the projected form, by second variation, without the spins' canting", "program": "dft", "known_error": "Our tests hardly cover such a crystal, and so don't give its error. r²SCAN has no unique form for spins that can tilt. On 60 random magnets with small cells, in the DFT code but with older PAW data and coarser k-meshes, the spin–orbit part in its multicollinear form, which we trust less, differed from the projected form's by a median of 21%, and had the other sign for 6."}, "notes": ["With 4d and 5d ions we have set three insulators against measurements, whose sizes are uncertain by a factor of two or three. For SrRu₂O₆ and NaOsO₃ r²SCAN gave the measured easy axis, but a smaller size, by up to about five times, or fifteen with canting left out. For (NH₄)₂ReF₆, with rubidium standing in for its ammonium, it gave about twice the size that a powder's susceptibility suggests, and the other sign.", "The anisotropy is for 0 K, and includes the dipolar energy. We haven't tested the orbital moments against measurements.", "The remaining notes are on the crystal's structure and ground state.", "r²SCAN can choose the wrong magnetic order, or give one to a crystal that really has none."], "caution": "The crystal's structure or ground state is in some doubt; see the notes after the results.", "values": {"anisotropy_constant_MJ_per_m3": 0.54, "anisotropy_energy_meV_per_magnetic_atom": 0.47, "easy_axis": "c", "direction_is_clear_of_the_known_error": null, "orbital_moments_μB": {"spins along c": {"Rh1": 0.011, "Rh2": 0.005, "O1": 0.006, "O2": 0.005}, "spins along a": {"Rh1": 0.009, "Rh2": 0.013, "O1": 0.006, "O2": 0.006}}}, "structure": {"cell": {"a": 9.345, "c": 10.866}, "sites": [["Ca", "18f", 0.0431, 0.2699, 0.2023], ["Rh", "3a", 0, 0, 0], ["Rh", "3b", 0, 0, 0.5], ["O", "18f", 0.0265, 0.1857, 0.4029], ["O", "18f", 0.0275, 0.1793, 0.896]], "relaxed_in": "r²SCAN", "starting_structure": "a calculated one from the Alexandria database"}, "ground_state": {"method": "r²SCAN", "program": "dft", "energy_above_hull_meV_per_atom": 35, "magnetic_order": "ferrimagnetic"}, "notes_on_the_results": {"notes": ["In the calculated order, spins are opposed in all of the Rh1–Rh2 pairs at 5.43 Å and in all at 5.69 Å. An element's sites are numbered as they come in the structure. The real crystal's pattern can be another.", "These values may be far off, even in sign, since it is an insulator whose Rh has a d orbital of the minority spin that is 55% full.", "Spin–orbit coupling is added to the collinear state by second variation. In r²SCAN the spin moments within atomic spheres are Rh1 1.28, Rh2 −1.32, O1 −0.17, O2 0.18 μB. Without spin–orbit coupling, and on a rough k-mesh, the gap is about 0.8 eV.", "The easy axis comes out as c. Spins at right angles to it, along a, cost 0.47 meV per magnetic atom more, so K = 0.54 MJ/m³.", "In meV per magnetic atom, the energy along a less that along c is made of +0.47 from spin–orbit coupling in second variation and +0.00 from the dipolar fields between the atoms (without a sample's shape). Half the change in each element's spin–orbit energy is Ca +0.01, Rh +0.46, O +0.00. That splits what two elements cause together equally between them, and would add up to the first part if second order were exact.", "Orbital moments are means over a site's atoms, projected on orthogonalised (Löwdin) atomic orbitals, in second variation, and positive where parallel to the atom's spin.", "The dipolar part is summed over the spin density of the run without spin–orbit coupling. It leaves out each atom's field on itself, taking an atom to be all the points that lie nearest to it.", "In its projected form, r²SCAN sees the spin density only along the direction that is being tested, so a tilt of the spins away from that direction has no exchange field. Symmetry lets the spins cant when they lie along some of these directions. The projected form leaves out the energy of that canting, which can exceed the whole anisotropy, and reverse its sign. Second variation in the multicollinear form, which includes canting but can also give an ion a false anisotropy, above all one of spin ½, would make the whole energy along a less that along c +0.50 meV per magnetic atom, in place of +0.47.", "The finest k-mesh has 432 points, with a smearing of 0.05 eV. The directions are compared by their free energies at that smearing. The PAW data and the cutoff, of 594 eV, are the defaults of the DFT code.", "The remaining notes are on the crystal's structure and ground state.", "Without a U, the gap in r²SCAN of a compound with moments on an open d shell can be several times too narrow.", "The ground state leaves out spin–orbit coupling, which is strong on Rh, and can change or remove the moments, and with them the order and any gap."]}, "run_times": {"this_property": ["r²SCAN single point (20 atoms, 54 k-points, spin-polarised): 24 s on 4 vCPUs (Intel Xeon).", "NumPy and SciPy, dipolar sum over the spin density: 21 s on 4 vCPUs (Intel Xeon).", "r²SCAN single point with force-theorem magnetic anisotropy, continued from the converged state, 2 runs (20 atoms, 54 k-points, 432-point k-mesh for the non-self-consistent bands, spin-polarised): 4.6 to 5.5 min each on 4 vCPUs (Intel Xeon).", "Together these used 43 vCPU-minutes."]}}